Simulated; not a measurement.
{"formula": "FeSO4", "space_group": "Cmcm", "property": "effective masses", "method": {"name": "r²SCAN+U without spin–orbit coupling or phonons, as the bare bands' conductivity masses, averaged over each edge's carriers at 300 K", "program": "The DFT code and BoltzTraP2 26.3.1"}, "notes": ["A carrier's mass is the harmonic mean over directions.", "The distance to the next band is the least at one k-point, among the states within 0.1 eV of the edge.", "The moments are held in their order, which a real crystal may have lost at 300 K. Another order, even of nearly the same energy, can halve or double a heavy mass.", "Values are capped at 50 mₑ. A heavier mass is only rough, and the interpolation's noise can make it far too light.", "These masses can depend strongly on the U, and with the same U two codes differed by a quarter in one of our tests. Real carriers in such a crystal may hop as small polarons, which are left out.", "The remaining notes are on the crystal's structure and ground state.", "In our tests on oxides, the gap in r²SCAN with a U missed measured ones by 0.5 eV on average, and was about as often too wide as too narrow.", "r²SCAN+U can choose the wrong magnetic order, or give one to a crystal that really has none."], "caution": "Some of these results are doubtful; see the notes after them.", "values": {"electron_mass_mₑ": 13, "electron_masses_by_direction_mₑ": {"along c": 6.8, "along a": 14, "along b": "over 50"}, "electron_density_of_states_mass_mₑ": 10, "effective_density_of_conduction_states_at_300_K_per_cm3": 8.2e+20, "distance_to_the_next_conduction_band_of_its_spin_eV": 0.04, "hole_mass_mₑ": 10, "hole_masses_by_direction_mₑ": {"along c": 3.5, "along a": "over 50", "along b": "over 50"}, "hole_density_of_states_mass_mₑ": 17, "effective_density_of_valence_states_at_300_K_per_cm3": 1.7e+21, "distance_to_the_next_valence_band_of_its_spin_eV": 0.14}, "structure": {"cell": {"a": 5.274, "b": 8.01, "c": 6.607}, "sites": [["Fe", "4a", 0, 0, 0], ["S", "4c", 0, 0.3491, 0.25], ["O", "8f", 0, 0.2484, 0.0651], ["O", "8g", 0.2312, 0.4574, 0.25]], "relaxed_in": "r²SCAN+U (U = 2.5 eV on Fe)", "starting_structure": "a calculated one from the Materials Project"}, "ground_state": {"method": "r²SCAN+U", "program": "dft", "energy_above_hull_meV_per_atom": 0, "magnetic_order": "antiferromagnetic"}, "notes_on_the_results": {"notes": ["Electrons: 6.75 mₑ along c, 13.5 along a and 110 along b, with a harmonic mean of 13.0. Their density-of-states mass, with all bands and valleys, is 10.2 mₑ. At the edge's own wavevector, the next band of its spin lies 0.27 eV higher. Among the states within 0.1 eV of the edge, that vertical distance falls to about 0.04 eV.", "Holes: 3.55 mₑ along c, 85 along a and 5100 along b, with a harmonic mean of 10.2. Their density-of-states mass, with all bands and valleys, is 16.9 mₑ. At the edge's own wavevector, the next band of its spin lies 0.41 eV lower. Among the states within 0.1 eV of the edge, that vertical distance falls to about 0.14 eV.", "The magnetic cell is twice as large as the crystal's primitive cell. That folds the bands, so the next band can be the same one, brought from another wavevector."], "on_the_method": {"known_error": "We have no test on magnets or on bands as narrow as its electrons' and holes', whose masses depend strongly on the functional and the U, and whose real carriers often hop as small polarons."}}, "run_times": {"this_property": ["r²SCAN+U single point with band energies, 6 runs (24 atoms, 144 k-points, spin-polarised): from 20 s (bands at 1 k-point) to 84 s (bands at 320 k-points) on 16 vCPUs (AMD EPYC), summing to 5.5 min.", "BoltzTraP2, band interpolation and Boltzmann transport (24 atoms, 12 bands, 439 irreducible k-points): 6 s on 4 vCPUs (AMD EPYC).", "Together these used 89 vCPU-minutes."]}}